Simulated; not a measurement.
{"formula": "Zr3NiPt2Zn2Al", "space_group": "Amm2", "property": "orbital make-up of the electronic states", "method": {"name": "r²SCAN, with Löwdin's projections of the states", "program": "our DFT code", "known_error": "In our tests on 61 crystals, our DFT code and VASP agreed within 0.05 eV on a centre and 1 point on a share nine times in ten, but another choice of orbitals often changes a share by 10 to 60% of itself, and typically moves a centre by 0.1 eV, or by 0.3 for an early metal's d and 0.7 for a metal's p."}, "notes": ["Our DFT code projects the states on free atoms' orbitals, made orthogonal by Löwdin's method, and our own script averages over energy, so counts and shares are approximate.", "A shell's centre is the mean energy of the middle 80% of its filled states, over all its element's atoms, and its marks are the means around their 10% and 90% points. Its count includes its share of the bonds, so a formally empty shell has one too.", "In our tests against measurement (in arXiv:1505.05245 and arXiv:2007.11150), r²SCAN put the d states of Zn and Cd 1.6 to 3.2 eV too high.", "Energies are from the Fermi level, and states are counted down to −12 eV, or −17 for Zr 4d, Zn 3d and Al 3p. A shell may have gaps between its marks, so its centre is a mean and needn't be a level. Weight in a distant band can pull a mark far out, and the centre too.", "Densities of states are of both spins, and are converged to about 5%, except beside narrow peaks and in dips. Those at the Fermi level are averaged over about 0.1 eV, so beside a steep edge they take in its tail.", "The rest of the states lies in shells that aren't named, such as most elements' outer s, or in no orbital, as between the atoms. Most metals' empty p shells aren't projected on, so their neighbours' counts and shares take in part of that weight.", "These states are calculated without spin–orbit coupling, which would split Pt 5d."], "values": {"filled_shells": {"Zr 4d": {"electrons_per_atom": 3.2, "centre_eV": -2.57, "lower_mark_eV": -5.7, "upper_mark_eV": -0.3}, "Ni 3d": {"electrons_per_atom": 8.9, "centre_eV": -2.02, "lower_mark_eV": -3.0, "upper_mark_eV": -1.1}, "Pt 5d": {"electrons_per_atom": 8.9, "centre_eV": -4.2, "lower_mark_eV": -5.4, "upper_mark_eV": -2.7}, "Zn 3d": {"electrons_per_atom": 9.9, "centre_eV": -7.22, "lower_mark_eV": -7.4, "upper_mark_eV": -6.8}, "Al 3p": {"electrons_per_atom": 2.6, "centre_eV": -3.13, "lower_mark_eV": -6.4, "upper_mark_eV": -0.5}}, "states_at_the_fermi_level_per_eV_per_atom": 0.58, "mean_states_per_eV_per_atom_in_ranges_from_the_fermi_level": {"−1.5 to 0 eV": 0.64, "−0.3 to 0 eV": 0.6, "0 to 0.3 eV": 0.55, "0 to 1.5 eV": 0.57}, "shares_at_the_fermi_level_percent": {"Zr 4d": 51, "Al 3p": 9, "Ni 3d": 9, "Pt 5d": 7, "the rest": 23}, "states_at_the_fermi_level_per_eV_per_atom_of_its_element": {"Zr 4d": 0.88, "Ni 3d": 0.46, "Pt 5d": 0.18, "Zn 3d": 0.012, "Al 3p": 0.49}}, "structure": {"cell": {"a": 3.495, "b": 12.347, "c": 7.035}, "sites": [["Zr", "2a", 0, 0, 0], ["Zr", "4d", 0, 0.2016, 0.4145], ["Ni", "2a", 0, 0, 0.6062], ["Pt", "4e", 0.5, 0.1632, 0.1149], ["Zn", "4e", 0.5, 0.1263, 0.7334], ["Al", "2b", 0.5, 0, 0.3684]], "relaxed_in": "r²SCAN", "starting_structure": "a calculated one from the Open Quantum Materials Database"}, "ground_state": {"method": "r²SCAN", "program": "our DFT code", "energy_above_hull_meV_per_atom": 4, "magnetic_order": "none"}, "notes_on_the_results": {"notes": ["Within 1.5 eV of the Fermi level the density of states, per eV and atom and averaged over about 0.1 eV, is highest (0.98) at +1.20 eV. Within 1.5 eV of the Fermi level it is lowest (0.27) at +0.45 eV."]}, "run_times": {"this_property": ["Our DFT code, r²SCAN single point with density of states (9 atoms, 360 k-points, 2,299-point k-mesh for the density of states): 45 s on 16 vCPUs (AMD EPYC)."]}}